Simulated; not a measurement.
{"formula": "Ru2Si", "space_group": "I4/mmm", "property": "relaxed structure and formation energy", "method": {"name": "r²SCAN", "program": "dft", "known_error": "On alloys and other crystals with few anions or none in our tests, it missed measured formation enthalpies by 0.05 eV per atom and volumes by 1.5% on average. Its competing phases and elements may have used any of our builds. Put on one zero, their energies agreed within 0.13 meV per atom in nine of ten, but about one magnetic run in fifty ended in another state."}, "notes": ["A learned potential took the relaxation's first steps, and DFT finished it. No distortion of lower symmetry was looked for, except any that an order of spins or orbitals brings, so the crystal may be unstable against one.", "The hull is built from a list of measured and predicted phases of these elements, in the same method. Most of those were relaxed by a learned potential and then loosely by DFT, which in a few left the potential's cell as it was.", "In our tests the cohesive energies of 22 transition metals missed by 0.4 eV per atom on average, and a compound carries its elements' errors in proportion.", "The states at the Fermi level are averaged over about 0.1 eV.", "The formation energy is relative to hcp Ru and diamond Si."], "structure": {"cell": {"a": 2.866, "c": 9.383}, "sites": [["Ru", "4e", 0, 0, 0.3507], ["Si", "2a", 0, 0, 0]], "relaxed_in": "r²SCAN", "before_relaxation": {"source": "a calculated one from the Alexandria database", "space_group": "I4/mmm", "cell": {"a": 2.885, "c": 9.498}, "sites": [["Ru", "4e", 0, 0, 0.3498], ["Si", "2a", 0, 0, 0]]}}, "values": {"formation_energy_eV_per_atom": -0.371, "energy_above_hull_meV_per_atom": 69, "cohesive_energy_eV_per_atom": 6.12, "band_gap_eV": 0.0, "states_at_fermi_level_per_eV_per_atom": 0.84, "unenhanced_sommerfeld_coefficient_mJ_per_K2_per_mol_of_atoms": 1.99, "density_g_per_cm3": 9.92, "volume_Å3_per_atom": 12.84, "magnetic_order": "none", "dimensions_of_bonding": 3, "is_polar": false, "nearest_neighbours_Å": {"Ru–Si": 2.46}, "neighbours": {"Ru": "4 Si at 2.46 Å and 9 Ru (4 at 2.77, 1 at 2.80 and 4 at 2.87 Å)", "Si": "8 Ru at 2.46 Å and 4 Si at 2.87 Å"}, "lowest_mixture_of_other_formulas": [{"formula": "RuSi", "space_group": "P2_13", "share_of_atoms": 0.667, "formation_energy_eV_per_atom": -0.66, "structure_is_from": "the Materials Project"}, {"formula": "Ru", "share_of_atoms": 0.333}], "energy_above_that_mixture_meV_per_atom": 69}, "measured": ["Measured on Ru2Si (Pnma): density 9.749 g/cm³ (X-ray).", "Measured on Ru2Si (orthorhombic, Pnma): density 9.75 g/cm³."], "notes_on_the_results": {"notes": ["Another structure of this formula, one from the Materials Project in space group Pnma, lies 29 meV per atom below the crystal. That structure has a formation energy of −0.400 eV per atom and 13.0 Å³ per atom, and is listed with 12 atoms in its primitive cell. On its own mesh of k-points, that structure's gap is zero in r²SCAN. The Materials Project or the COD lists a sample in that space group.", "No lower state came from starting with parallel or opposed spins."]}, "run_times": {"relaxation_and_ground_state": ["The learned potential PET-MAD, first guess at the structure, which DFT may not use (3 atoms): 10 s on 4 vCPUs (Intel Xeon).", "r²SCAN single point, 10 runs: from 4 s (3 atoms, 800 k-points, light settings) to 8 s (6 atoms, 400 k-points, spin-polarised, light settings) on 4 vCPUs (AMD EPYC), summing to 56 s.", "r²SCAN relaxation (3 atoms, 972 k-points, 6 steps): 7 s on 4 vCPUs (AMD EPYC).", "r²SCAN relaxation (3 atoms, 6,561 k-points, 6 steps): 9 s on 16 vCPUs (AMD EPYC).", "r²SCAN single point with band energies (3 atoms, 1,125 k-points, bands at 544 k-points): 7 s on 4 vCPUs (AMD EPYC).", "Together these used 7.7 vCPU-minutes."]}}